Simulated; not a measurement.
{"formula": "Ba9Nb2O(CN2)N8", "space_group": "P-1", "property": "band gap under pressure", "method": {"name": "r²SCAN, from cells of slightly less and more volume with the shape and atoms relaxed, at 0 K", "program": "dft", "known_error": "In our tests of r²SCAN on nine mostly stiff crystals without moments, the gap's dE/d ln V was on average 1.0 eV from the measured one and its dE/dP 7 meV per GPa, though a soft crystal's error per GPa can be many times that."}, "notes": ["The remaining notes are on the crystal's structure and ground state.", "The gap in r²SCAN is typically 20 to 30% too narrow, by our tests."], "caution": "Some of these results are doubtful; see the notes after them.", "structure": {"cell": {"a": 8.021, "b": 9.64, "c": 12.656, "alpha": 76.04, "beta": 85.77, "gamma": 87.89}, "sites": [["Ba", "2i", 0.0012, 0.1796, 0.0803], ["Ba", "2i", 0.03, 0.879, 0.3719], ["Ba", "2i", 0.0382, 0.5696, 0.2266], ["Ba", "2i", 0.2341, 0.791, 0.6582], ["Ba", "2i", 0.2449, 0.4859, 0.4982], ["Ba", "2i", 0.3257, 0.9183, 0.1187], ["Ba", "2i", 0.4673, 0.2593, 0.1179], ["Ba", "2i", 0.4858, 0.4313, 0.7763], ["Ba", "2i", 0.4908, 0.1167, 0.6079], ["Nb", "2i", 0.23, 0.1353, 0.8368], ["Nb", "2i", 0.2325, 0.2022, 0.3795], ["C", "2i", 0.2381, 0.558, 0.9657], ["O", "2i", 0.283, 0.6994, 0.3227], ["N", "2i", 0.0057, 0.8655, 0.1212], ["N", "2i", 0.0437, 0.3294, 0.4152], ["N", "2i", 0.1973, 0.5751, 0.8713], ["N", "2i", 0.2122, 0.1307, 0.2477], ["N", "2i", 0.2378, 0.032, 0.4986], ["N", "2i", 0.2592, 0.2947, 0.7062], ["N", "2i", 0.2858, 0.5517, 0.0573], ["N", "2i", 0.3012, 0.9537, 0.8006], ["N", "2i", 0.3568, 0.1726, 0.9533], ["N", "2i", 0.4402, 0.3068, 0.378]], "relaxed_in": "r²SCAN", "starting_structure": "a measured one from the Crystallography Open Database"}, "values": {"gap_slope_with_pressure_meV_per_GPa": null, "gap_slope_with_log_volume_eV": null, "least_direct_gap_slope_with_log_volume_eV": null, "hydrostatic_bulk_modulus_GPa": 59.5}, "ground_state": {"method": "r²SCAN", "program": "dft", "energy_above_hull_meV_per_atom": 0, "band_gap_eV": 2.11, "magnetic_order": "none"}, "notes_on_the_results": {"notes": ["With 2% less and more volume (steps of 0.02 in ln V), and the shape and atoms relaxed, the pressure changes by +1.26 and −1.13 GPa, which is a bulk modulus of 59.5 GPa. Each 1% of volume changes a by 0.36%, b by 0.41% and c by 0.24%, and the angles too.", "The r²SCAN gap changes by +13 meV when squeezed and by −22 meV when stretched. Those make no single slope. The squeezed side alone gives a dE/d ln V of −0.67 eV and the stretched side −1.09, and neither counts as a result.", "The least direct gap changes by +19 meV when squeezed and by −27 meV when stretched. Those make no single slope. The squeezed side alone gives a dE/d ln V of −0.93 eV and the stretched side −1.37, and neither counts as a result."]}, "run_times": {"this_property": ["r²SCAN relaxation in a fixed cell, 9 runs (46 atoms, 48 k-points): from 97 s (5 steps) to 2.9 min (7 steps) on 16 vCPUs (AMD EPYC), summing to 21 min.", "r²SCAN single point with band energies, 3 runs (46 atoms, bands at 54 k-points): from 51 s to 64 s (both of those: 18 k-points) on 16 vCPUs (AMD EPYC), summing to 2.9 min.", "Together these used 6.3 vCPU-hours."]}}